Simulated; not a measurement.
{"property": "adsorption energy", "adsorbate": "Ru(EtCp)(dmpd)", "adsorbate_name": "(2,4-dimethylpentadienyl)(ethylcyclopentadienyl)ruthenium", "adsorbate_formula": "C14H20Ru", "surface": "dried amorphous SiO₂, with strained, exposed Si and 1.4 free OH per nm²", "series": ["Adsorption of compounds of Ru on dried amorphous SiO₂, with strained, exposed Si and 1.4 free OH per nm², changing the ligands", "Adsorption of Ru(EtCp)(dmpd) on amorphous SiO₂, changing how the surface is ended"], "definition": "The energy of the slab with one adsorbate, less those of the relaxed clean slab and the free adsorbate, so that a negative one means binding. It has no zero-point, thermal or spin–orbit term.", "method": "Plane-wave PAW DFT, with a dipole correction and Gaussian smearing of 0.01 eV, extrapolated to none. r²SCAN+rVV10 relaxed the slabs at a cutoff of 570 eV with the Γ point. rev-vdW-DF2, RPBE-D3, HSE06-D3 and ωB97M-V are self-consistent single points on those structures, at 510 eV (570 for ωB97M-V). D3 is the dftd3 library's, with zero damping for RPBE and Becke–Johnson damping for HSE06. The free adsorbate is in a box, at Γ, relaxed from a conformer that the learned potential OrbMol chose. The DFT code's cutoffs are the middle of a smooth edge, and its single points have its search for lower electronic states. The slab's runs have no spin, and that with the adsorbate was tested for a magnetic state.", "slab": "The slab was cut from a glass that the learned potential PET-MAD-S 1.6 quenched from the melt, and that r²SCAN+rVV10 relaxed to zero stress. Its lower part is held, and the cut bonds there are capped with H or OH. That potential chose which silanols to condense, and annealed the top, and r²SCAN+rVV10 then chose among several forms. Its cell has 58 O, 29 Si and 8 H, and one adsorbate on one side, which is 0.69 per nm².", "search": "The learned potential PET-MAD with D3 and another learned potential proposed poses from 240 starts and 48 further moves. DFT took a few steps in 14 trials, and went on to relax 4. The search was for the whole molecule, and didn't look for its reactions, whose products may lie much lower. A further search with PET-MAD, from 80 more starts, let the molecule's ligands slip on its metal, and DFT's trials include its best whole poses. Starts were put in contact, so a barrier may lie between the gas and a structure here.", "known_errors": "Against 14 measured energies of small molecules on hydroxylated silica, r²SCAN+rVV10 failed our check. It missed them by 0.51 eV on average (95% of their mean), mostly binding too strongly, and changes between like cases by 0.30 eV (326%). The other methods' errors in the energies were 83% in rev-vdW-DF2, 78% in RPBE-D3, 101% in HSE06-D3 and 93% in ωB97M-V. All but one of those cases set a powder against the best site of a small patch of glass, which has deep hollows and strained Si. They leave out additions across a Si–O bond, by a rule made after the first results. On quartz, the one crystal, r²SCAN+rVV10's error was 5%. None of those adsorbates had Ru. In 76 adsorptions of molecules on silicon and, less often, its oxide and nitride, mostly weak ones, the mean differences from our values corrected to CCSD(T) were 8% (0.05 eV) for r²SCAN+rVV10, 10% for rev-vdW-DF2, 12% for ωB97M-V, 15% for RPBE-D3 and 17% for HSE06-D3. In 70 random cases, two searches that were at least as thorough as this one differed by over 0.05 eV in five (by up to 1.2 eV, or about 50%), and in a sixth only one of them found a minimum with the molecule whole. So a lower structure is missed in a few per cent or more. In 25 cases, 1.3 to 2 times the area moved the energy by 0.02 eV on average (1%), and 0.19 at most. In 27 cases on nine crystalline faces, a slab half as thick again moved it by 0.01 eV on average (1%) and 0.08 at most, but on rutile TiO₂(110) the thickness moved it by up to 0.3 eV (12%). ", "notes": ["This is one patch of 1.5 nm² of one glass, whose sites differ from each other and from other patches'. It has strained small rings, and hollows about 5 Å deep. Its two silanols are a vicinal pair, with no hydrogen bond. One top Si is strongly flattened, and may be unusually reactive.", "The energies here count from a higher, metastable form."], "in_r²SCAN+rVV10": {"geometry": {"about": "A bond here is a distance within 0.4 Å of the sum of two covalent radii, or 0.3 Å with H.", "binding": "1 of its C is bonded to 1 Si of the surface. Within the adsorbate 1 Ru–H bond formed.", "bonds_to_the_surface": {"adsorbate C (which had bonds to 1 C, 2 H and 1 Ru) to surface Si (which had bonds to 4 O)": {"ang": [1.96], "bond_index_ICOBI": [0.59]}}, "height_of_its_lowest_C_over_the_outermost_O_ang": 0.54, "its_most_changed_bonds_free_and_adsorbed_ang": {"Ru–C": [[2.155, 2.319], [2.251, 2.175], [2.208, 2.154], [2.153, 2.199]], "C–H": [[1.081, 1.149], [1.087, 1.091], [1.095, 1.092], [1.091, 1.089]], "C–C": [[1.429, 1.465], [1.428, 1.41], [1.427, 1.415], [1.43, 1.421]]}, "largest_move_in_the_slab_but_for_H_ang": {"O": 0.44}, "shortest_distance_to_its_periodic_images_ang": 5.27}, "parts_of_the_energy_eV": {"straining_the_slab": 1.52, "straining_the_adsorbate": 1.26, "between_its_periodic_images_without_the_slab": 0.0, "joining_the_two_in_those_shapes": -3.87}, "rVV10's_term_within_the_whole_eV": -0.55, "bader_charges_e": {"net_on_the_adsorbate's_atoms": 0.14, "at_its_closest_bonds_before_and_after": {"adsorbate C (which had bonds to 1 C, 2 H and 1 Ru)": [-0.11, -0.57], "surface Si (which had bonds to 4 O)": [3.31, 3.27]}}, "dipole_of_the_free_adsorbate_debye": 1.55, "shift_of_the_vacuum_level_on_adsorption_eV": -1.97, "other_relaxed_structures": [{"binding": "Its Ru is near enough to the surface's H for a long or partial bond.", "closest_bonds": ["adsorbate Ru (which had bonds to 10 C) to surface H (which had bonds to 1 O), 2.43 Å"], "energy_from_the_same_zero_eV": -1.06}], "structure": {"about": "In Å, from the slab's nearest atom, with z along the outward normal.", "cell_ang": [[12.048, 0.0, 0.0], [-0.184, 12.041, 0.0], [0.0, 0.0, 34.0]], "adsorbate": ["Ru 0.69 -1.12 3.83", "C 0.65 0.55 5.26", "C 1.80 -0.23 5.56", "C 3.22 0.25 5.57", "C 4.25 -0.85 5.42", "C 1.34 -1.55 5.86", "C -0.09 -1.57 5.79", "C -0.53 -0.26 5.40", "H 0.67 1.58 4.94", "H 3.34 1.00 4.78", "H 3.39 0.79 6.52", "H 4.07 -1.43 4.52", "H 4.23 -1.53 6.27", "H 5.26 -0.43 5.36", "H 1.96 -2.40 6.11", "H -0.73 -2.42 5.97", "H -1.55 0.06 5.27", "C 0.82 -0.04 1.78", "C 1.97 -0.90 2.06", "C 3.32 -0.27 1.85", "C 1.92 -2.28 2.40", "C 0.78 -3.05 2.79", "C 1.00 -4.35 3.50", "C -0.52 -2.53 2.65", "H 1.09 1.00 1.96", "H -0.15 -0.27 2.34", "H 3.39 0.69 2.36", "H 3.44 -0.07 0.78", "H 4.14 -0.92 2.16", "H 2.88 -2.73 2.61", "H 2.04 -4.48 3.82", "H 0.74 -5.17 2.83", "H 0.35 -4.42 4.37", "H -0.84 -2.04 1.74", "H -1.31 -3.10 3.14"], "nearest_atoms_of_the_slab": ["Si 0.00 0.00 0.00", "O -1.56 -0.83 0.09", "O -0.78 1.49 0.46", "O 0.53 -6.50 0.66", "O 2.86 -4.80 0.90", "O 0.89 -1.40 -0.55", "O 3.12 -0.69 -1.97", "O 5.24 -3.01 0.44", "O 1.00 0.98 -0.98", "Si 2.13 -6.24 0.46", "O 5.61 -0.92 -1.16", "O -1.83 -5.63 1.10", "Si 3.99 -4.00 -0.06", "H 2.39 3.81 1.29", "Si 2.07 -1.87 -1.55", "Si 4.64 -0.23 -2.27", "Si -3.16 -0.46 -0.13", "O 2.90 -7.34 1.38", "O 3.04 -3.06 -0.95", "Si -1.04 -6.80 0.28", "O 4.71 1.41 -2.18", "H -2.69 -5.39 0.77", "Si 6.40 -2.12 -0.40", "O -4.41 -1.40 0.46"]}}, "orbital_levels_from_the_vacuum_eV": {"about": "A thin slab's edges differ from a thick crystal's, and may be those of either face. An empty level within 1.2 eV of the vacuum is left out.", "r²SCAN+rVV10": {"clean_slab_over_the_whole_zone": {"highest_filled": -8.0, "lowest_empty": -2.19}, "free_adsorbate": {"highest_filled": -4.58}, "with_the_adsorbate_on_the_mesh": {"highest_filled": -5.14, "lowest_empty": -1.92, "shares_of_those_on_the_adsorbate": [0.9, 0.94]}}, "HSE06": {"clean_slab_over_the_whole_zone": {"highest_filled": -8.93, "lowest_empty": -2.01}, "free_adsorbate": {"highest_filled": -5.25}, "with_the_adsorbate_on_the_mesh": {"highest_filled": -5.76, "lowest_empty": -1.48, "shares_of_those_on_the_adsorbate": [0.9, 0.94]}}}, "runs_below": "They are those on the slab with its adsorbate, and any that ran out of memory. The references' had like inputs, and are left out with their warnings. The first steps were stopped after six on purpose, which the DFT code can call a failure.", "run_times": ["run in the DFT code that needed more memory, 4 runs: 68 to 436 s each on 8 vCPUs (AMD EPYC).", "relaxations with a learned potential, and not DFT (130 atoms): 63 s on one shared H100.", "search for poses with the learned potential PET-MAD-S 1.6.0 and D3, 2 runs (130 atoms): 1,496 to 2,182 s each on 16 vCPUs (AMD EPYC, Intel Xeon).", "r²SCAN+rVV10 first steps from several poses in the DFT code, 4 runs (130 atoms): 190 to 368 s each on 8 vCPUs (AMD EPYC).", "r²SCAN+rVV10 relaxation, 4 runs (130 atoms): 379 to 913 s each on 8 vCPUs (AMD EPYC, Intel Xeon).", "r²SCAN+rVV10 single point, 2 runs (130 atoms): 166 to 319 s each on 16 vCPUs (AMD EPYC, Intel Xeon).", "rev-vdW-DF2 and RPBE single points (130 atoms): 82 s on 8 vCPUs (Intel Xeon).", "HSE06 single point (130 atoms): 321 s on 8 vCPUs (AMD EPYC).", "ωB97M-V single point (130 atoms): 501 s on 16 vCPUs (AMD EPYC)."]}